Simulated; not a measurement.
{"formula": "Gd4C2Br3", "space_group": "Pnma", "property": "magnetic ground state among collinear orders", "method": {"name": "r²SCAN", "program": "dft", "known_error": "On compounds whose moments are Gd's in our tests, it told rightly whether a magnet has a net moment or is an antiferromagnet in 74 of 88, and gave a net moment to 14 of the 68 antiferromagnets. Its competing phases and elements may have used any of our builds. Put on one zero, their energies agreed within 0.13 meV per atom in nine of ten, but about one magnetic run in fifty ended in another state."}, "notes": ["The moments are spins alone, and a site's is that within a sphere whose radius is about 0.4 of its atom's shortest bond.", "A label such as Gd1 counts that element's sites, in the structure's order.", "Without a U, r²SCAN can turn an insulating oxide or halide with moments into a metal.", "r²SCAN can choose the wrong magnetic order in a metal."], "caution": "Some of these results are doubtful; see the notes after them.", "structure": {"cell": {"a": 10.9, "b": 3.737, "c": 20.598}, "sites": [["Gd", "4c", 0.1045, 0.25, 0.1704], ["Gd", "4c", 0.1291, 0.25, 0.7559], ["Gd", "4c", 0.1313, 0.25, 0.9206], ["Gd", "4c", 0.1363, 0.25, 0.3313], ["C", "4c", 0.3713, 0.25, 0.3447], ["C", "4c", 0.3807, 0.25, 0.749], ["Br", "4c", 0.3687, 0.25, 0.142], ["Br", "4c", 0.3699, 0.25, 0.5458], ["Br", "4c", 0.3848, 0.25, 0.9452]], "relaxed_in": "r²SCAN", "starting_structure": "a measured one from the Crystallography Open Database"}, "values": {"magnetic_order": "antiferromagnetic", "kind_of_order_is_decided_in_this_method": false, "net_moment_μB_per_formula_unit": 0.0, "site_moments_μB": {"Gd1": [6.99, -6.99], "Gd2": [7.06, -7.06], "Gd3": [6.97, -6.97], "Gd4": [7.01, -7.01], "C1": [0.22, -0.22], "C2": [0.22, -0.22]}, "list_of_orders": [{"order": "the ground state's order (spins opposed in none of the Gd1–Gd4 pairs at 3.33 Å, none of the Gd1–Gd2 pairs at 3.50 Å, all of the Gd3–Gd3 pairs at 4.73 Å, none of the Gd1–Gd4 pairs at 5.80 Å and all of the Gd1–Gd3 pairs at 6.37 Å)", "energy_meV_per_magnetic_atom": -0.4}, {"order": "parallel spins", "energy_meV_per_magnetic_atom": 0}, {"order": "spins opposed in half of the Gd1–Gd4 pairs at 3.33 Å, none of the Gd1–Gd2 pairs at 3.50 Å, half of the Gd3–Gd3 pairs at 4.73 Å, none of the Gd1–Gd4 pairs at 5.80 Å and half of the Gd1–Gd3 pairs at 6.37 Å", "energy_meV_per_magnetic_atom": 1.6}, {"order": "spins opposed in none of the Gd1–Gd4 pairs at 3.33 Å, all of the Gd1–Gd2 pairs at 3.50 Å, none of the Gd3–Gd3 pairs at 4.73 Å, all of the Gd1–Gd4 pairs at 5.80 Å and all of the Gd1–Gd3 pairs at 6.37 Å", "energy_meV_per_magnetic_atom": 7.9}]}, "ground_state": {"method": "r²SCAN", "program": "dft", "energy_above_hull_meV_per_atom": 0}, "notes_on_the_results": {"notes": ["By their coarse meshes of k-points, the list's energies can be several meV off.", "The magnetic order is undecided, since the lowest states are too close to rank with confidence. One of them has a net moment of 28.9 μB per formula unit, and the values are for another. Spins are parallel out to 3.88 Å, and opposed in all of the Gd3–Gd3 pairs at 4.73 Å and in none of the Gd1–Gd4 pairs at 5.01 Å. The pairs that Br bridges at over 140° are Gd–Br–Gd at 5.80 Å (158°), all parallel; and Gd–Br–Gd at 6.37 Å (175°), all opposed.", "This is the lowest state found from 85 collinear starts. The list's distances and energies, per Gd, are from rougher runs with fewer k-points, on the structure relaxed from parallel spins. With the full k-points, and relaxed only where that promised a gain, this state lies 0.4 meV per Gd below parallel spins. Relaxing this order promised next to no gain, so its structure is the one to which the parallel start relaxed. The list leaves out further states, from +3.5 up."]}}